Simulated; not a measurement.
{"formula": "Nb4GaAlC2", "space_group": "P-6m2", "property": "electric field gradients and quadrupole couplings", "method": {"name": "r²SCAN", "program": "dft", "known_error": "In our tests on 74 crystals, 83 quadrupole couplings of various elements lay typically 10% from the measured ones, and within 25% four times in five, though small ones can be far off."}, "notes": ["The gradients are for atoms at rest. Vzz is the tensor's principal value of largest size. A coupling is the size of eQVzz/h, for the isotope's tabulated quadrupole moment Q (Stone, IAEA, INDC(NDS)-0833, 2021). A site's number counts its element's sites in the structure's order.", "At Nb1, Nb2, Ga and C, a coarser mesh of k-points may change the gradient by up to a quarter, or by 0.04 × 10²¹ V/m² where it is small."], "values": {"sites": {"Nb1": {"Vzz_1e21_V_per_m2": 4.39, "asymmetry": 0.0, "isotope": "93Nb", "quadrupole_coupling_size_MHz": 34.0, "highest_NQR_line_MHz": 5.67}, "Nb2": {"Vzz_1e21_V_per_m2": 3.45, "asymmetry": 0.0, "isotope": "93Nb", "quadrupole_coupling_size_MHz": 26.7, "highest_NQR_line_MHz": 4.44}, "Ga": {"Vzz_1e21_V_per_m2": -13.5, "asymmetry": 0.0, "isotope": "69Ga", "quadrupole_coupling_size_MHz": 55.9, "highest_NQR_line_MHz": 28.0}, "Al": {"Vzz_1e21_V_per_m2": -4.16, "asymmetry": 0.0, "Vzz_axis": "along c", "isotope": "27Al", "quadrupole_coupling_size_MHz": 14.8, "highest_NQR_line_MHz": 4.43}, "C": {"Vzz_1e21_V_per_m2": 0.13, "asymmetry": 0.0}}}, "structure": {"cell": {"a": 3.117, "c": 13.781}, "sites": [["Nb", "2g", 0, 0, 0.3377], ["Nb", "2h", "1/3", "2/3", 0.158], ["Ga", "1a", 0, 0, 0], ["Al", "1d", "1/3", "2/3", 0.5], ["C", "2i", "2/3", "1/3", 0.2478]], "relaxed_in": "r²SCAN", "starting_structure": "a calculated one, made by putting other elements into a structure from the Materials Project or the Crystallography Open Database and relaxing it with the learned potential PET-OMat"}, "ground_state": {"method": "r²SCAN", "program": "dft", "energy_above_hull_meV_per_atom": 4, "magnetic_order": "none"}, "notes_on_the_results": {"notes": ["By Löwdin's projections, Al's p orbital along the axis of Vzz holds 0.95 electrons, and the two across it 0.65 each on average. These counts move charge from anions to cations, so they compare only between sites with like neighbours, and to about 0.03 electron. In our tests such counts followed large changes of a gradient, but not always those of about 10%."]}, "run_times": {"this_property": ["r²SCAN single point with electric field gradients (8 atoms, 4,056 k-points): 17 s on 16 vCPUs (AMD EPYC).", "r²SCAN single point with electric field gradients (8 atoms, 2,000 k-points): 25 s on 4 vCPUs (AMD EPYC).", "r²SCAN single point (8 atoms, 1,024 k-points): 23 s on 4 vCPUs (AMD EPYC).", "Together these used 7.7 vCPU-minutes."]}}